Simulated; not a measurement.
{"formula": "Ba3YSn2O9", "space_group": "P-3m1", "property": "orbital make-up of the electronic states", "method": {"name": "r²SCAN, with Löwdin's projections of the states", "program": "our DFT code", "known_error": "In our tests on 61 crystals, our DFT code and VASP agreed within 0.05 eV on a centre and 1 point on a share nine times in ten, but another choice of orbitals often changes a share by 10 to 60% of itself, and typically moves a centre by 0.1 eV, or by 0.3 for an early metal's d and 0.7 for a metal's p."}, "notes": ["Our DFT code projects the states on free atoms' orbitals, made orthogonal by Löwdin's method, and our own script averages over energy, so counts and shares are approximate.", "A shell's centre is the mean energy of the middle 80% of its filled states, over all its element's atoms, and its marks are the means around their 10% and 90% points. Its count includes its share of the bonds, so a formally empty shell has one too.", "What a shell has below the lowest energy that is counted, as in the 2s bands of N, O and F, is left out, so its count can be short.", "Energies are from the Fermi level, and states are counted down to −12 eV, or −17 for Ba 5p and Sn 5s. A shell may have gaps between its marks, so its centre is a mean and needn't be a level. Weight in a distant band can pull a mark far out, and the centre too.", "Densities of states are of both spins, and are converged to about 5%, except beside narrow peaks and in dips. Those at the Fermi level are averaged over about 0.1 eV, so beside a steep edge they take in its tail.", "The rest of the states lies in shells that aren't named, such as most elements' outer s, or in no orbital, as between the atoms. Most metals' empty p shells aren't projected on, so their neighbours' counts and shares take in part of that weight.", "The empty d shell of Ba is projected on for the shares, and not for the counts.", "The d shells of Ba and Y are wide enough to take in part of the neighbours' states, so their weight in the filled states and at the Fermi level can be too high.", "These states are calculated without spin–orbit coupling, which would split Ba 5p and Sn 5p.", "The remaining notes are on the crystal's structure and ground state.", "r²SCAN can give a metal moments that are too large, or that the real one lacks, and can choose the wrong order."], "caution": "The crystal's structure or ground state is in some doubt; see the notes after the results.", "structure": {"cell": {"a": 5.97, "c": 7.335}, "sites": [["Ba", "1a", 0, 0, 0], ["Ba", "2d", "1/3", "2/3", 0.3319], ["Y", "1b", 0, 0, 0.5], ["Sn", "2d", "1/3", "2/3", 0.8382], ["O", "3e", 0.5, 0, 0], ["O", "6i", 0.1726, 0.8274, 0.6781]], "relaxed_in": "r²SCAN", "starting_structure": "a calculated one from the Alexandria database"}, "values": {"filled_shells": {"Ba 5p": {"electrons_per_atom": 5.9, "centre_eV": -10.52, "lower_mark_eV": -10.7, "upper_mark_eV": -10.0}, "Y 4d": {"electrons_per_atom": 1.4, "centre_eV": -2.1, "lower_mark_eV": -5.9, "upper_mark_eV": -0.9}, "Sn 5s": {"electrons_per_atom": 0.6, "centre_eV": -6.01, "lower_mark_eV": -8.5, "upper_mark_eV": -4.4}, "Sn 5p": {"electrons_per_atom": 0.9, "centre_eV": -3.33, "lower_mark_eV": -5.5, "upper_mark_eV": -1.8}, "O 2p": {"electrons_per_atom": 5.1, "centre_eV": -1.46, "lower_mark_eV": -3.9, "upper_mark_eV": -0.4}}, "states_at_the_fermi_level_per_eV_per_atom": 0.39, "mean_states_per_eV_per_atom_in_ranges_from_the_fermi_level": {"−1.5 to 0 eV": 1.25, "−0.3 to 0 eV": 0.82, "0 to 0.3 eV": 0.23, "0 to 1.5 eV": 0.045}, "shares_at_the_fermi_level_percent": {"O 2p": 96, "Ba 5d": 2, "the rest": 2}, "states_at_the_fermi_level_per_eV_per_atom_of_its_element": {"Ba 5d": 0.034, "Y 4d": 0.01, "Sn 5s": 0.0, "Sn 5p": 0.006, "O 2p": 0.63}}, "ground_state": {"method": "r²SCAN", "program": "our DFT code", "energy_above_hull_meV_per_atom": 37, "magnetic_order": "ferromagnetic", "kind_of_order_is_decided_in_this_method": false}, "notes_on_the_results": {"notes": ["Within 1.5 eV of the Fermi level the density of states, per eV and atom and averaged over about 0.1 eV, is highest (1.48) at −0.70 eV. It stays above half of that from −1.93 to −0.12 eV, which reaches beyond those 1.5 eV. Within 1.5 eV of the Fermi level it is lowest (0.000) at the upper end of that range.", "The remaining notes are on the crystal's structure and ground state.", "The magnetic order is undecided, since the lowest states are too close to rank with confidence.", "The ground state's Fermi level lies about 0.2 eV below a gap of about 3.4 eV, with 1 hole between them for every 15 atoms. The crystal's carriers and moments are those of holes in its anions' p bands. A functional without exact exchange spreads such holes too far, and so can a hybrid on the same symmetric structure. A real crystal would probably trap them, on single anions or in bonds between two, and not be a magnetic metal."]}, "run_times": {"this_property": ["Our DFT code, r²SCAN single point with density of states, 2 runs (15 atoms, 245 k-points, 1,521-point k-mesh for the density of states, spin-polarised): 48 to 50 s each on 16 vCPUs (AMD EPYC).", "Of these, the runs added for the analysis of the shells (methods run: r²SCAN) used 13 vCPU-minutes.", "Of these, the runs added for the analysis of the Fermi level (methods run: r²SCAN) used 13 vCPU-minutes.", "A calculation may also rest on runs that weren't added for it."]}}